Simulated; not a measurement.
{"formula": "Ba2Mg3Zn6", "space_group": "Cmmm", "property": "plasma frequency and Fermi velocity", "method": {"name": "r²SCAN", "program": "The DFT code and BoltzTraP2 26.3.1", "known_error": "In our tests on 28 metals, its plasma frequencies missed the measured ones by 13% in the median and were mostly too high, most of all in the magnets Fe and FeSn, at 1.7 and 2.6 times the measured."}, "notes": ["BoltzTraP2 interpolated the bands from 6272 irreducible k-points. The sums over the Fermi surface are at 300 K, without spin–orbit coupling. The plasma frequency is Drude's, unscreened. All electrons are taken to have one mean free path λ, which isn't calculated. Correlations that make electrons heavier are left out."], "values": {"plasma_frequency_eV": 4.21, "rms_fermi_velocity_1e5_m_per_s": 5.52, "resistivity_times_mean_free_path_1e-16_ohm_m2": 16.9, "lowest_plasma_frequency_eV": 3.7, "highest_plasma_frequency_eV": 4.76, "resistivity_times_mean_free_path_along_best_axis_1e-16_ohm_m2": 12.1, "resistivity_times_mean_free_path_along_worst_axis_1e-16_ohm_m2": 24.6}, "structure": {"cell": {"a": 9.912, "b": 12.174, "c": 4.592}, "sites": [["Ba", "4i", 0, 0.2134, 0], ["Mg", "2c", 0.5, 0, 0.5], ["Mg", "4g", 0.2947, 0, 0], ["Zn", "4h", 0.1229, 0, 0.5], ["Zn", "8q", 0.2156, 0.3474, 0.5]], "relaxed_in": "r²SCAN", "starting_structure": "a calculated one from the Alexandria database"}, "ground_state": {"method": "r²SCAN", "program": "dft", "energy_above_hull_meV_per_atom": 55, "magnetic_order": "none"}, "notes_on_the_results": {"notes": ["The plasma frequency is 4.76 eV along c, 4.11 along b and 3.70 along a, with a root mean square of 4.21. On their own k-mesh, these sums have 0.56 states per eV and atom at the Fermi level.", "The resistivity times λ is 12.1 × 10⁻¹⁶ Ω m² along c, 18.3 along b and 24.6 along a, with a harmonic mean of 16.9."]}, "run_times": {"this_property": ["r²SCAN single point with band energies, 13 runs (11 atoms, 168 k-points): from 11 s (bands at 54 k-points) to 71 s (bands at 2,091 k-points) on 16 vCPUs (AMD EPYC), summing to 6.8 min.", "BoltzTraP2, band interpolation and Boltzmann transport, 5 runs (11 atoms): from 5 s (8 bands, 54 irreducible k-points) to 51 s (9 bands, 2,300 irreducible k-points) on 4 vCPUs, summing to 80 s.", "BoltzTraP2, band interpolation and Boltzmann transport (11 atoms, 9 bands, 6,272 irreducible k-points): 3.9 min on 32 vCPUs (AMD EPYC).", "Together these used 3.9 vCPU-hours."]}}